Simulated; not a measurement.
{"formula": "CuB2O4", "space_group": "I-42d", "property": "the electronic and static permittivities, Born charges and optical vibrations at Γ", "method": {"name": "the dielectric response, starting from the crystal as relaxed in B3LYP", "program": "our DFT code", "run_in": "B3LYP", "as_run": ["Our DFT code calculated the response to a field and the vibrations at Γ by perturbation theory in B3LYP, for the relaxed crystal, in its magnetic order and averaged over that order's domains. The force constants come from a coarser k-mesh than usual, on which soft polar vibrations come out too soft."], "by_quantity": ["birefringence: B3LYP, of the electrons alone, at long wavelengths; in size", "refractive index: B3LYP, of the electrons alone, at long wavelengths"], "in_general": "Perturbation theory gives the electronic permittivity and, except in most magnets, the Born charges. Where it can't take the ground state's functional, another stands in. Harmonic vibrations give the ions' part. Against measurements, r²SCAN's electronic permittivity was typically 5% off (HSE06's 2%), at worst 31% high or 66% low, and the top frequency 3%. Across 120 crystals, r²SCAN's static permittivity was typically 4% off below 20, and 21% above. Our DFT code gives the electrons' response and force constants. A repeat uses VASP. Our own scripts take slopes where runs give only forces or Berry phases, impose symmetry and sum rules, find the modes, and apply Gonze and Lee's formulas."}, "notes": ["Our DFT code calculated the response to a field and the vibrations at Γ by perturbation theory in B3LYP, for the relaxed crystal, in its magnetic order and averaged over that order's domains. The force constants come from a coarser k-mesh than usual, on which soft polar vibrations come out too soft."], "structure": {"cell": {"a": 11.551, "c": 5.675}, "sites": [["Cu", "4a", 0, 0, 0], ["Cu", "8d", 0.4185, 0.25, 0.125], ["B", "8d", 1.0002, 0.25, 0.125], ["B", "16e", 0.1478, 0.6855, 0.4471], ["O", "8d", 0.2526, 0.25, 0.125], ["O", "8d", 0.5845, 0.25, 0.125], ["O", "16e", 0.0686, 0.6599, 0.2472], ["O", "16e", 0.0746, 0.1879, 0.2959]], "relaxed_in": "B3LYP", "starting_structure": "a measured one from the Crystallography Open Database"}, "values": {"electronic_permittivity": 3.24, "static_permittivity": 6.1, "refractive_index": 1.801, "birefringence": 0.027, "lowest_optical_vibration_at_Γ_in_cm⁻¹": 111, "highest_vibration_at_Γ_without_the_longitudinal_shift_in_cm⁻¹": 1196, "highest_vibration_at_Γ_with_the_longitudinal_shift_in_cm⁻¹": 1209}, "notes_on_the_results": {"notes": ["Electronic permittivity ε∞, with the ions held: 3.27 in the plane of a and b and 3.18 along c, with a mean of 3.24. Well below the gap and above the vibrations, the mean gives a refractive index of 1.801, and the birefringence is 0.027, with the lower index for a field along c.", "Born charges in e, as means over directions, with their range over an element's sites: Cu +1.97 to +1.99, B +2.46 to +2.48, O −1.78 to −1.67.", "Static permittivity, with the ions free and the cell held: 6.00 in the plane of a and b and 6.19 along c, with a mean of 6.06. Of the 2.82 that the ions add to the mean, 0.35 comes from the vibration at 299 cm⁻¹ (kinetic energy 54% O and 38% Cu), 0.27 from that at 875 cm⁻¹ (52% O and 48% B) and 0.27 from that at 985 cm⁻¹ (80% B and 20% O). The lowest vibration that adds 0.1 or more is at 213 cm⁻¹ (56% O, 31% Cu and 13% B), and adds 0.11. The polar vibrations' mean frequency, weighted by what each adds and taken over inverse squares, is 420 cm⁻¹. That leaves out those under 213 cm⁻¹, which together add only 0.05.", "Optical vibrations at Γ, without the longitudinal shift, run from 111 to 1196 cm⁻¹, and number 123. The lowest one's kinetic energy is 72% Cu and 23% O, and the highest one's 79% B and 21% O. With the field that a long polar wave brings, the highest frequency in any direction is 1209 cm⁻¹, and that vibration's kinetic energy is 67% B and 33% O."]}, "run_times": {"this_calculation": ["Our DFT code, B3LYP DFPT Γ-point phonons with their ground state (42 atoms, 3×3×3 k-mesh, spin-polarised): 6.4 h on 32 vCPUs (Intel Xeon).", "Our DFT code, B3LYP single point (42 atoms, 24 k-points, spin-polarised): 4.3 min on 16 vCPUs (Intel Xeon).", "Our DFT code, B3LYP DFPT permittivity and Born charges with their ground state (42 atoms, 24 k-points, spin-polarised): 47 min on 32 vCPUs (Intel Xeon).", "Together these used 233 vCPU-hours."]}}